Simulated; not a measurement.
{"formula": "ReC2O2I2", "space_group": "R-3", "property": "magnetocrystalline anisotropy and orbital moments", "method": {"name": "r²SCAN with spin–orbit coupling, in the projected form, by second variation", "program": "dft", "known_error": "On insulators with first-row d³ or high-spin d⁵ ions in our tests, it missed the measured anisotropy by up to 0.35 meV per magnetic atom. On eight of those in the DFT code, second variation missed by up to 0.13 meV, which was half of that crystal's measured value, and gave the wrong sign for one with a tiny anisotropy. r²SCAN has no unique form for spins that can tilt. On 60 random magnets with small cells, in the DFT code but with older PAW data and coarser k-meshes, the spin–orbit part in its multicollinear form, which we trust less, differed from the projected form's by a median of 21%, and had the other sign for 6. In the projected form, second variation came within 10% of self-consistent runs for 56 of the 58 of those that had both."}, "notes": ["These values belong to the calculated collinear order, which may well not be the real one, and another order would have others.", "With so heavy an element, second variation can be a third off a self-consistent result.", "With 4d and 5d ions we have set three insulators against measurements, whose sizes are uncertain by a factor of two or three. For SrRu₂O₆ and NaOsO₃ r²SCAN gave the measured easy axis, but a smaller size, by up to about five times, or fifteen with canting left out. For (NH₄)₂ReF₆, with rubidium standing in for its ammonium, it gave about twice the size that a powder's susceptibility suggests, and the other sign.", "The anisotropy is for 0 K, and includes the dipolar energy. We haven't tested the orbital moments against measurements.", "The remaining notes are on the crystal's structure and ground state.", "Without a U, the gap in r²SCAN+rVV10 of a compound with moments on an open d shell can be several times too narrow.", "With spin–orbit coupling a gap in r²SCAN+rVV10 is usually too narrow, so it needn't be nearer the real one than the gap without.", "The magnetic orders were compared without spin–orbit coupling, which is strong on Re, and can change which is lowest.", "r²SCAN+rVV10 can choose the wrong magnetic order, or give one to a crystal that really has none."], "caution": "The crystal's structure or ground state is in some doubt; see the notes after the results.", "values": {"anisotropy_constant_MJ_per_m3": 0.065, "anisotropy_energy_meV_per_magnetic_atom": 0.2, "easy_axis": "[1 0.51 0.01]", "hard_axis": "[−0.37 −0.92 1]", "direction_is_clear_of_the_known_error": false, "orbital_moments_μB": {"spins along [1 0.51 0.01]": {"Re1": 0.037, "I": 0.009}, "spins along [−0.02 1 0.03]": {"Re1": 0.037, "I": 0.009}}}, "structure": {"cell": {"a": 6.9, "c": 36.274}, "sites": [["Re", "3a", 0, 0, 0], ["Re", "6c", 0, 0, 0.0946], ["C", "18f", 0.0132, 0.2379, 0.8769], ["O", "18f", 0.0248, 0.3882, 0.8612], ["I", "18f", 0.0035, 0.3195, 0.0448]], "relaxed_in": "r²SCAN+rVV10", "starting_structure": "a measured one from the Crystallography Open Database"}, "ground_state": {"method": "r²SCAN+rVV10", "program": "dft", "energy_above_hull_meV_per_atom": 185, "magnetic_order": "antiferromagnetic"}, "notes_on_the_results": {"notes": ["In the calculated order, spins are opposed in 2/3 of the Re1–Re1 pairs at 6.90 Å. An element's sites are numbered as they come in the structure. The real crystal's pattern can be another.", "Spin–orbit coupling is added to the collinear state by second variation. In r²SCAN the spin moments within atomic spheres are Re1 ±1.98, I ±0.03 μB. Without spin–orbit coupling, and on a rough k-mesh, the gap is about 1.1 eV.", "The easiest direction comes out as [1 0.51 0.01]. Spins along [−0.02 1 0.03] cost 0.202 meV per magnetic atom more, and along [−0.37 −0.92 1], the hardest, 0.901. The barrier between the first two is K = 0.065 MJ/m³, to within about 0.003 from the k-points and their smearing. In our tests on insulators semilocal functionals have missed by as much as this K, so which direction is easiest is in some doubt. The order has less symmetry than the crystal, and this is for the domain whose spins are reversed by the shortest step along [110] and kept by that along b.", "In meV per magnetic atom, the energy along [−0.02 1 0.03] less that along [1 0.51 0.01] is made of +0.208 from spin–orbit coupling in second variation and −0.006 from the dipolar fields between the atoms (without a sample's shape). Half the change in each element's spin–orbit energy is Re +0.233, C +0.000, O +0.000, I +0.031. That splits what two elements cause together equally between them, and would add up to the first part if second order were exact.", "Orbital moments are means over a site's atoms, projected on orthogonalised (Löwdin) atomic orbitals, in second variation, and positive where parallel to the atom's spin.", "The dipolar part is summed over the spin density of the run without spin–orbit coupling. It leaves out each atom's field on itself, taking an atom to be all the points that lie nearest to it.", "In its projected form, r²SCAN sees the spin density only along the direction that is being tested, so a tilt of the spins away from that direction has no exchange field.", "By the DFT code's own check, second variation's spin–orbit part may be off even in sign, through terms of higher order in the coupling or too coarse a k-mesh.", "The finest k-mesh has 96 points, with a smearing of 0.05 eV. The directions are compared by their free energies at that smearing. The PAW data and the cutoff, of 594 eV, are the defaults of the DFT code.", "The remaining notes are on the crystal's structure and ground state.", "A non-collinear magnetic order, of which none was calculated, is likely to be lower.", "The ground state's band edges weren't searched for again with spin–orbit coupling, so its gap with that may be too wide."]}, "run_times": {"this_property": ["r²SCAN single point (42 atoms, 12 k-points, spin-polarised): 27 s on 16 vCPUs (Intel Xeon).", "NumPy and SciPy, dipolar sum over the spin density: 35 s on 16 vCPUs (Intel Xeon).", "r²SCAN single point with force-theorem magnetic anisotropy, continued from the converged state, 2 runs (42 atoms, 12 k-points, spin-polarised): 94 s and 4.5 min (96-point k-mesh for the non-self-consistent bands) on 16 vCPUs (Intel Xeon).", "Together these used 1.9 vCPU-hours."]}}